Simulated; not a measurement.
{"formula": "Ti2PdZn5", "space_group": "I4/mmm", "property": "orbital make-up of the electronic states", "method": {"name": "r²SCAN, with Löwdin's projections of the states", "program": "our DFT code", "known_error": "In our tests on 61 crystals, our DFT code and VASP agreed within 0.05 eV on a centre and 1 point on a share nine times in ten, but another choice of orbitals often changes a share by 10 to 60% of itself, and typically moves a centre by 0.1 eV, or by 0.3 for an early metal's d and 0.7 for a metal's p."}, "notes": ["Our DFT code projects the states on free atoms' orbitals, made orthogonal by Löwdin's method, and our own script averages over energy, so counts and shares are approximate.", "A shell's centre is the mean energy of the middle 80% of its filled states, over all its element's atoms, and its marks are the means around their 10% and 90% points. Its count includes its share of the bonds, so a formally empty shell has one too.", "In our tests against measurement (in arXiv:1505.05245 and arXiv:2007.11150), r²SCAN put the d states of Zn and Cd 1.6 to 3.2 eV too high.", "Energies are from the Fermi level, and states are counted down to −12 eV, or −17 for Ti 3d and Zn 3d. A shell may have gaps between its marks, so its centre is a mean and needn't be a level. Weight in a distant band can pull a mark far out, and the centre too.", "Densities of states are of both spins, and are converged to about 5%, except beside narrow peaks and in dips. Those at the Fermi level are averaged over about 0.1 eV, so beside a steep edge they take in its tail.", "The rest of the states lies in shells that aren't named, such as most elements' outer s, or in no orbital, as between the atoms. Most metals' empty p shells aren't projected on, so their neighbours' counts and shares take in part of that weight.", "The remaining notes are on the crystal's structure and ground state.", "r²SCAN can give a metal moments that are too large, or that the real one lacks, and can choose the wrong order."], "values": {"filled_shells": {"Ti 3d": {"electrons_per_atom": 3.2, "centre_eV": -1.53, "lower_mark_eV": -4.1, "upper_mark_eV": -0.3}, "Pd 4d": {"electrons_per_atom": 9.6, "centre_eV": -3.38, "lower_mark_eV": -5.4, "upper_mark_eV": -2.1}, "Zn 3d": {"electrons_per_atom": 10.0, "centre_eV": -7.49, "lower_mark_eV": -8.1, "upper_mark_eV": -7.0}}, "states_at_the_fermi_level_per_eV_per_atom": 0.34, "mean_states_per_eV_per_atom_in_ranges_from_the_fermi_level": {"−1.5 to 0 eV": 0.55, "−0.3 to 0 eV": 0.39, "0 to 0.3 eV": 0.32, "0 to 1.5 eV": 0.44}, "shares_at_the_fermi_level_percent": {"Ti 3d": 55, "Pd 4d": 5, "Zn 3d": 2, "the rest": 38}, "states_at_the_fermi_level_per_eV_per_atom_of_its_element": {"Ti 3d": 0.75, "Pd 4d": 0.14, "Zn 3d": 0.009}}, "structure": {"cell": {"a": 3.901, "c": 15.353}, "sites": [["Ti", "4e", 0, 0, 0.2444], ["Pd", "2a", 0, 0, 0], ["Zn", "2b", 0, 0, 0.5], ["Zn", "8g", 0, 0.5, 0.12]], "relaxed_in": "r²SCAN", "starting_structure": "a calculated one from the Alexandria database"}, "ground_state": {"method": "r²SCAN", "program": "our DFT code", "energy_above_hull_meV_per_atom": 45, "magnetic_order": "antiferromagnetic"}, "notes_on_the_results": {"notes": ["Within 1.5 eV of the Fermi level the density of states, per eV and atom and averaged over about 0.1 eV, is highest (0.68) at the lower end of that range. Within 1.5 eV of the Fermi level it is lowest (0.32) at +0.20 eV."]}, "run_times": {"this_property": ["Our DFT code, r²SCAN single point with density of states (16 atoms, 243 k-points, 1,445-point k-mesh for the density of states, spin-polarised): 41 s on 16 vCPUs (AMD EPYC)."]}}